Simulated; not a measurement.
{"formula": "Sc3AuO", "space_group": "I4/mcm", "property": "electric field gradients and quadrupole couplings", "method": {"name": "r²SCAN", "program": "dft", "known_error": "These runs use's own PAW data, which differ from the ground state's."}, "notes": ["The gradients are for atoms at rest. Vzz is the tensor's principal value of largest size. A coupling is the size of eQVzz/h, for the isotope's tabulated quadrupole moment Q (Stone, IAEA, INDC(NDS)-0833, 2021). A site's number counts its element's sites in the structure's order.", "Spin–orbit coupling is left out, which can move the gradients at and beside Au. In our tests it moved some heavy elements' by next to nothing, and Bi's in Bi₂Se₃ by over half."], "caution": "Some of these results are doubtful; see the notes after them.", "structure": {"cell": {"a": 6.121, "c": 8.853}, "sites": [["Sc", "4a", 0, 0, 0.25], ["Sc", "8h", 0.1991, 0.6991, 0], ["Au", "4b", 0, 0.5, 0.25], ["O", "4c", 0, 0, 0]], "relaxed_in": "r²SCAN", "starting_structure": "a calculated one from the Open Quantum Materials Database"}, "values": {"sites": {"Sc1": {"Vzz_1e21_V_per_m2": -0.54, "asymmetry": 0.0, "isotope": "45Sc", "quadrupole_coupling_size_MHz": 2.86, "highest_NQR_line_MHz": 0.614}, "Sc2": {"Vzz_1e21_V_per_m2": 0.84, "asymmetry": 0.84, "isotope": "45Sc", "quadrupole_coupling_size_MHz": 4.44, "highest_NQR_line_MHz": 0.879}, "Au": {"Vzz_1e21_V_per_m2": -1.38, "asymmetry": 0.0, "Vzz_axis": "along c", "isotope": "197Au", "quadrupole_coupling_size_MHz": 18.3, "highest_NQR_line_MHz": 9.14}, "O": {"Vzz_1e21_V_per_m2": 0.23, "asymmetry": 0.0, "isotope": "17O", "quadrupole_coupling_size_MHz": 0.144, "highest_NQR_line_MHz": 0.043}}}, "ground_state": {"method": "r²SCAN", "program": "dft", "energy_above_hull_meV_per_atom": 0, "magnetic_order": "none"}, "notes_on_the_results": {"notes": ["By Löwdin's projections in the DFT code, Au's d orbitals hold 9.50 electrons, and dxy + dx²−y² − (dxz + dyz)/2 − dz² is +0.02, with z along the axis of Vzz. These counts move charge from anions to cations, so they compare only between sites with like neighbours, and to about 0.03 electron. A positive imbalance makes Vzz more positive, but uneven p orbitals, which aren't counted, often outweigh it.", "The gradient at Au is less sure than the known error says. Those of linear gold(I) were 11 to 38% too small, and those of square-planar gold(III) up to 1.9 mm/s off, most of all where the measured one is near zero.", "At Sc1, Sc2 and O, a coarser mesh of k-points may change the gradient by up to a quarter, or by 0.04 × 10²¹ V/m² where it is small.", "Where the asymmetry is near 1, Vzz's sign and axis say little."]}, "run_times": {"this_property": ["r²SCAN single point with electric field gradients (10 atoms, 2,400 k-points): 70 s on 4 vCPUs (Intel Xeon).", "r²SCAN single point with electric field gradients on a coarser k-mesh as a check (10 atoms, 1,152 k-points): 24 s on 4 vCPUs (Intel Xeon).", "r²SCAN single point (10 atoms, 8×8×8 k-mesh): 23 s on 4 vCPUs (AMD EPYC).", "Together these used 7.8 vCPU-minutes."]}}